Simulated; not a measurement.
{"formula": "RbTlGeSe3", "space_group": "C2/m", "property": "orbital make-up of the electronic states", "method": {"name": "r²SCAN+rVV10, with Löwdin's projections of the states", "program": "our DFT code", "known_error": "In our tests on 61 crystals, our DFT code and VASP agreed within 0.05 eV on a centre and 1 point on a share nine times in ten, but another choice of orbitals often changes a share by 10 to 60% of itself, and typically moves a centre by 0.1 eV, or by 0.3 for an early metal's d and 0.7 for a metal's p."}, "notes": ["Our DFT code projects the states on free atoms' orbitals, made orthogonal by Löwdin's method, and our own script averages over energy, so counts and shares are approximate.", "A shell's centre is the mean energy of the middle 80% of its filled states, over all its element's atoms, and its marks are the means around their 10% and 90% points. Its count includes its share of the bonds, so a formally empty shell has one too.", "Energies are from the valence-band top, and states are counted down to −17 eV. A shell may have gaps between its marks, so its centre is a mean and needn't be a level. Weight in a distant band can pull a mark far out, and the centre too.", "The shares of the highest filled and the lowest empty state are means over any states that are degenerate with them. Those within 0.3 eV can differ, since a flatter band nearby can outweigh that state.", "The rest of the states lies in shells that aren't named, such as most elements' outer s, or in no orbital, as between the atoms. Most metals' empty p shells aren't projected on, so their neighbours' counts and shares take in part of that weight.", "These states are calculated without spin–orbit coupling, which would split Rb 4p, Se 4p and Tl 6p.", "The remaining notes are on the crystal's structure and ground state.", "The gap in r²SCAN+rVV10 is typically 20 to 30% too narrow, by our tests."], "values": {"filled_shells": {"Rb 4p": {"electrons_per_atom": 6.0, "centre_eV": -10.52, "lower_mark_eV": -10.6, "upper_mark_eV": -10.4}, "Tl 6s": {"electrons_per_atom": 1.9, "centre_eV": -4.13, "lower_mark_eV": -5.3, "upper_mark_eV": -0.5}, "Tl 6p": {"electrons_per_atom": 1.0, "centre_eV": null, "lower_mark_eV": null, "upper_mark_eV": -0.6}, "Ge 4s": {"electrons_per_atom": 1.3, "centre_eV": -9.31, "lower_mark_eV": -14.2, "upper_mark_eV": -6.5}, "Ge 4p": {"electrons_per_atom": 2.3, "centre_eV": null, "lower_mark_eV": null, "upper_mark_eV": -2.3}, "Se 4p": {"electrons_per_atom": 4.6, "centre_eV": -1.82, "lower_mark_eV": -5.1, "upper_mark_eV": -0.5}}, "shares_within_0.3_eV_of_the_valence_band_top_percent": {"Se 4p": 73, "Tl 6s": 18, "Tl 6p": 4, "Ge 4p": 1, "the rest": 3}, "shares_within_0.3_eV_of_the_conduction_band_bottom_percent": {"Se 4p": 45, "Ge 4s": 25, "Tl 6p": 15, "Ge 4p": 6, "Tl 6s": 2, "the rest": 8}, "shares_of_the_highest_filled_state_percent": {"Se 4p": 71, "Tl 6s": 22, "Tl 6p": 4, "Ge 4s": 1, "the rest": 2}, "shares_of_the_lowest_empty_state_percent": {"Se 4p": 43, "Ge 4s": 25, "Tl 6p": 16, "Ge 4p": 6, "Tl 6s": 1, "the rest": 9}}, "structure": {"cell": {"a": 13.228, "b": 6.961, "c": 9.763, "beta": 123.6}, "sites": [["Rb", "4i", 0.2033, 0, 0.8323], ["Tl", "4i", 0.3958, 0, 0.6085], ["Ge", "4i", 0.1177, 0, 0.1909], ["Se", "4g", 0, 0.256, 0], ["Se", "4i", 0.1083, 0, 0.4197], ["Se", "4i", 0.3133, 0, 0.2486]], "relaxed_in": "r²SCAN+rVV10", "starting_structure": "a calculated one, made by putting other elements into a structure from the Materials Project or the Crystallography Open Database and relaxing it with the learned potential PET-OMat"}, "ground_state": {"method": "r²SCAN+rVV10", "program": "our DFT code", "energy_above_hull_meV_per_atom": 0, "magnetic_order": "none"}, "notes_on_the_results": {"notes": ["Part of Tl 6p lies far down, among the s bands, which pull its lower mark down to −12.6 eV, and can pull its centre too, which comes out at −3.35 eV, so neither is given as a value.", "Part of Ge 4p lies far down, among the s bands, which pull its lower mark down to −12.6 eV, and can pull its centre too, which comes out at −5.40 eV, so neither is given as a value.", "The highest energy at which Rb 4p holds most of the states is −10.61 eV, with no empty range between that and the next filled states."]}, "run_times": {"this_property": ["Our DFT code, r²SCAN+rVV10 single point with density of states (12 atoms, 5×5×5 k-mesh, 10×10×10 k-mesh for the density of states): 77 s on 16 vCPUs (Intel Xeon)."]}}